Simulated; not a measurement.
{"formula": "Rb2BeH4", "space_group": "Pnma", "property": "refractive index and optical absorption", "method": {"name": "r²SCAN by independent particles, moved to HSE06's gap, without excitons, local fields, phonons or spin–orbit coupling", "program": "dft", "known_error": "In our tests on 54 crystals with direct gaps over 1.2 eV, it missed the refractive index measured below the gap by 3% on average, while Abbe numbers were about a quarter too high, and absorption near the edge was often only half the measured."}, "notes": ["Coordinates of k are in the reciprocal axes of the conventional cell.", "The remaining notes are on the crystal's structure and ground state.", "The gap in r²SCAN is typically 20 to 30% too narrow, by our tests."], "values": {"refractive_index_at_long_wavelengths": 1.63, "electronic_permittivity": 2.67, "refractive_index_at_589_nm": 1.66, "birefringence_at_long_wavelengths": 0.001, "birefringence_at_589_nm": 0.001, "abbe_number": 32, "onset_of_direct_absorption_at_1_per_μm_eV": 5.87, "onset_above_band_gap_eV": 0.09, "onset_of_direct_absorption_at_10_per_μm_eV": 6.1, "direct_absorption_at_589_nm_per_μm": 0, "efficiency_of_an_ideal_solar_cell_0.5_μm_thick_by_direct_absorption_percent": 0.0}, "structure": {"cell": {"a": 7.934, "b": 5.773, "c": 10.103}, "sites": [["Rb", "4c", 0.0158, 0.25, 0.1823], ["Rb", "4c", 0.344, 0.25, 0.9033], ["Be", "4c", 0.2524, 0.25, 0.585], ["H", "4c", 0.1947, 0.25, 0.4473], ["H", "4c", 0.436, 0.25, 0.5946], ["H", "8d", 0.1862, 0.0438, 0.6504]], "relaxed_in": "r²SCAN", "starting_structure": "a guess, made by putting other elements into another crystal's structure, and relaxing or resizing it with learned potentials"}, "ground_state": {"method": "r²SCAN", "program": "dft", "energy_above_hull_meV_per_atom": 0, "magnetic_order": "none"}, "notes_on_the_results": {"notes": ["Every transition is moved up by 0.61 eV, which makes the least direct gap 5.82 eV, as in HSE06. The band gap in HSE06 is 5.78 eV, and without phonons nothing is absorbed between the two.", "The transition across r²SCAN's least direct gap, at a point near k = (0, 0.37, 0), is forbidden or nearly so: its Kane energy 2|p|²/m is under 0.01 eV. The first transition at that point whose mean Kane energy is 1 eV or more lies 0.27 eV higher.", "Some polarisation reaches 1 per μm at 5.86 eV, and at 5.98 eV all of them do, a spread of 0.12 eV. By axis, it is first reached at 5.98 eV along a, 5.86 eV along b and 5.86 eV along c.", "Up to 13 eV, the mean ε₂, smoothed by 0.1 eV, has a peak of 4.8 at 7.3 eV.", "The onsets share the error of HSE06's gap. In our tests on crystals other than halides to which it gave 4 to 6 eV, HSE06 missed 14 measured band gaps by 0.4 eV on average, nearly always too narrow, and 28 edges of absorption by as much, either way."]}, "run_times": {"this_property": ["HSE06 single point with band energies (28 atoms, 18 k-points, bands at 9 k-points): 25 s on 16 vCPUs (Intel Xeon).", "r²SCAN single point with independent-particle optics (28 atoms, 54 k-points, 142 bands, k·p interpolation between the k-points): 77 s on 4 vCPUs (Intel Xeon).", "r²SCAN single point with independent-particle optics (28 atoms, 54 k-points, 1 k-point for the optics, 58 empty bands): 32 s on 4 vCPUs (Intel Xeon).", "Together these used 14 vCPU-minutes."]}}